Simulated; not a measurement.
{"formula": "MoSe1.943O0.057", "space_group": "R3m", "property": "random alloy", "of": {"alloy": "Mo(Se1-xOx)2", "x": 0.029}, "method": {"name": "r²SCAN+rVV10 on a special quasirandom cell of 105 atoms, at 0 K and without the entropy of mixing; the gap is HSE06's without spin–orbit coupling, self-consistent on one k-point, plus what a dense mesh adds in the end members, and with degenerate band edges averaged", "program": "The DFT code, and icet 4.0 for the arrangement", "known_error": "In our tests on 150 semiconductors to which it gave 1 to 4 eV, HSE06 missed the measured gap by 0.3 eV on average, and was up to about 1 eV too narrow in ionic ones."}, "notes": ["A point with no name holds a band edge of an end member, and in the alloy may lie on a valley's slope.", "The gap with spin–orbit coupling is HSE06's, less the 0.02 eV that the coupling takes from the end members' gaps in r²SCAN+rVV10, in proportion.", "In our tests two codes' mixing energies differed by up to 1.3 meV per atom, which here would be 0.07 eV in the interaction parameter.", "The cell holds only 2 O atoms, so it is a rough stand-in for a random alloy, above all for the bowing.", "The distances are means over each shared site's 3 nearest atoms.", "O could take 2 kinds of site, and which it prefers wasn't sought.", "The formation energy is relative to bcc Mo, trigonal Se and O₂ molecules.", "Coordinates of k are in the reciprocal axes of the conventional cell."], "structure": {"cell": {"a": 3.29, "c": 19.667}, "sites": [["Mo", "3a", 0, 0, 0], [{"Se": 0.971, "O": 0.029}, "3a", 0, 0, 0.2497], [{"Se": 0.971, "O": 0.029}, "3a", 0, 0, 0.417]], "relaxed_in": "r²SCAN+rVV10", "starting_structure": "one between the relaxed MoSe2 and MoO2, both begun in the structure of MoSe2, which is a calculated one from the Open Quantum Materials Database"}, "values": {"band_gap_eV": 1.44, "band_gap_with_spin_orbit_eV": 1.42, "gap_type": "indirect", "valence_top_at": "zone-boundary point k = (0, 0, 1.5)", "conduction_bottom_at": "near k = (0.19, 0.19, 0)", "least_direct_gap_eV": 1.91, "gaps_to_the_conduction_edge_at_other_points_eV": {"near k = (0.33, 0.33, 0.25)": 1.5}, "bowing_at_this_x_eV": 0.25, "end_members_gaps_in_this_structure_eV": {"MoSe2": 1.41, "MoO2": 1.15}, "mixing_energy_meV_per_atom": 10.5, "interaction_parameter_eV_per_shared_site": 0.568, "formation_energy_eV_per_atom": -0.781, "density_g_per_cm3": 6.76, "volume_Å3_per_atom": 20.49, "volume_above_vegards_law_percent": 0.8, "mean_nearest_neighbour_distances_Å": {"Mo–Se": 2.53, "Mo–O": 2.06}}, "ground_state": {"method": "r²SCAN+rVV10", "program": "dft", "energy_above_hull_meV_per_atom": 13}, "notes_on_the_results": {"notes": ["The bowing is of the gap from zone-boundary point k = (0, 0, 1.5) to near k = (0.19, 0.19, 0), which is 1.41 eV in MoSe2 and 2.57 in MoO2.", "The structure is the supercell's average, in MoSe2's symmetry, and the atoms lie up to 0.68 Å from its sites. A learned potential took the relaxation's first steps, and DFT finished it."]}, "run_times": {"this_property": ["r²SCAN+rVV10 single point (3 atoms, 196 k-points, spin-polarised): 5 s on 4 vCPUs (AMD EPYC).", "r²SCAN+rVV10 relaxation, 3 runs (3 atoms): from 3 s (196 k-points, 2 steps) to 7 s (722 k-points, 4 steps) on 4 vCPUs (AMD EPYC), summing to 15 s.", "r²SCAN+rVV10 single point with band energies, 3 runs (3 atoms, 196 k-points): from 3 s (bands at 19 k-points) to 5 s (bands at 112 k-points) on 4 vCPUs (AMD EPYC), summing to 11 s.", "The learned potential PET-MAD, first guess at the structure, which DFT may not use (3 atoms): 13 s on 4 vCPUs (AMD EPYC).", "r²SCAN+rVV10 single point, 9 runs: from 3 s (3 atoms, 392 k-points, light settings) to 10 s (3 atoms, 280 k-points) on 4 vCPUs (AMD EPYC), summing to 50 s.", "r²SCAN+rVV10 relaxation, 5 runs (3 atoms): from 3 s (256 k-points, 2 steps) to 9 s (256 k-points, 8 steps) on 4 vCPUs (AMD EPYC), summing to 27 s.", "r²SCAN+rVV10 relaxation (105 atoms, 2×2×2 k-mesh, 6 steps): 4.1 min on 16 vCPUs (Intel Xeon).", "r²SCAN+rVV10 single point with band energies, 5 runs (3 atoms): from 4 s (784 k-points, bands at 25 k-points) to 7 s (784 k-points, bands at 398 k-points) on 4 vCPUs (AMD EPYC), summing to 25 s.", "r²SCAN+rVV10 single point with band energies (105 atoms, 1 k-point, bands at 10 k-points): 2.2 min on 16 vCPUs (Intel Xeon).", "The learned potential PET-MAD, relaxations of the shaken end members, with the choice of their supercell (105 atoms): 38 s on 4 vCPUs (Intel Xeon).", "HSE06 single point with band energies, 4 runs (3 atoms, bands at 3 k-points): from 6 s (500 k-points) to 16 s (256 k-points) on 16 vCPUs, summing to 43 s.", "icet and the learned potential PET-MAD, search for a special quasirandom structure, and its relaxation to start DFT from (105 atoms): 57 s on 4 vCPUs (Intel Xeon).", "r²SCAN+rVV10+SOC single point with band energies, 2 runs (3 atoms, 35 k-points, bands at 3 k-points): 5 to 11 s each on 4 vCPUs (AMD EPYC).", "HSE06 single point with unfolded bands (105 atoms, 1 k-point, bands at 3 k-points): 34 min on 32 vCPUs (AMD EPYC).", "Together these used 21 vCPU-hours.", "Its runs, timed or not, include those on its pure end members."]}}